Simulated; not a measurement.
{"formula": "Tl4Sm3DyS8", "space_group": "R-3m", "property": "band gap", "method": {"name": "HSE06, without phonons or spin–orbit coupling, but for the values that name the coupling", "program": "our DFT code", "known_error": "In our tests on six semiconductors with 4f electrons in the core, HSE06's gap was narrower than the measured one, mostly an edge of absorption, by 0.35 eV on average and by up to 0.6."}, "notes": ["Whether the gap is direct is left open, since the calculated cell is nearly 4 copies of a smaller one, whose bands it folds together.", "Real 4f levels can lie within the gap, and absorb light below it.", "The remaining notes are on the crystal's structure and ground state.", "Sm and Dy are calculated as trivalent, with their 4f electrons held in the core, so those moments and levels are left out. Their PAW files are pslibrary's, regenerated with an added f projector that was set by agreement with VASP.", "Sm's empty 4f level may really lie below the conduction band, and narrow the gap.", "The ground state's values with spin–orbit coupling are our DFT code's without it, plus the changes that VASP finds in r²SCAN, since our DFT code can't add it with our PAW files that hold 4f electrons in the core."], "values": {"band_gap_eV": 2.14, "gap_type": null, "least_direct_gap_eV": null, "band_gap_with_spin_orbit_eV": 2.13}, "structure": {"cell": {"a": 8.114, "c": 22.34}, "sites": [["Tl", "3a", 0, 0, 0], ["Tl", "9e", 0.5, 0, 0], ["Sm", "9d", 0.5, 0, 0.5], ["Dy", "3b", 0, 0, 0.5], ["S", "6c", 0, 0, 0.2351], ["S", "18h", 0.1641, 0.8359, 0.5676]], "relaxed_in": "r²SCAN+rVV10", "starting_structure": "a calculated one from the Alexandria database"}, "ground_state": {"method": "r²SCAN+rVV10", "program": "our DFT code", "energy_above_hull_meV_per_atom": 2, "band_gap_eV": 1.73, "band_gap_with_spin_orbit_eV": 1.71, "magnetic_order_without_4f_moments": "none"}, "notes_on_the_results": {"notes": ["The gap with spin–orbit coupling is HSE06's, less the 0.01 eV that the coupling takes from the gap in VASP's r²SCAN on this structure. That is only an estimate. The coupling can't be added in our DFT code, since our PAW files with 4f electrons in the core are only scalar-relativistic."]}, "run_times": {"this_property": ["Our DFT code, HSE06 single point with band energies (16 atoms, 25 k-points, bands at 3 k-points): 1.9 min on 16 vCPUs (Intel Xeon)."]}}